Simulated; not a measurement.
{"formula": "MgHf2Pt9", "space_group": "P4/mmm", "property": "relaxed structure and formation energy", "method": {"name": "r²SCAN", "program": "our DFT code", "known_error": "On alloys and other crystals with few anions or none in our tests, it missed measured formation enthalpies by 0.05 eV per atom and volumes by 1.5% on average. Its competing phases and elements may have used any of our builds. Put on one zero, their energies agreed within 0.13 meV per atom in nine of ten, but about one magnetic run in fifty ended in another state."}, "notes": ["A learned potential took the relaxation's first steps, and DFT finished it. No distortion of lower symmetry was looked for, except any that an order of spins or orbitals brings, so the crystal may be unstable against one.", "The values with spin–orbit coupling rest on a further run, with no atom moved. All the others leave it out. In our tests on six compounds, our DFT code and VASP differed by 0.01 eV per atom on average in the coupling's effect on the formation energy.", "The hull is built from a list of measured and predicted phases of these elements, in the same method. Most of those were relaxed by a learned potential and then loosely by DFT, which in a few left the potential's cell as it was.", "In our tests the cohesive energies of 22 transition metals missed by 0.4 eV per atom on average, and a compound carries its elements' errors in proportion.", "The states at the Fermi level are averaged over about 0.1 eV.", "A label such as Pt1 counts that element's sites, in the structure's order.", "The formation energy is relative to hcp Mg, hcp Hf and fcc Pt.", "Our list of phases has no other structure of this formula, so none was compared."], "structure": {"cell": {"a": 3.986, "c": 11.905}, "sites": [["Mg", "1a", 0, 0, 0], ["Hf", "2g", 0, 0, 0.3275], ["Pt", "1c", 0.5, 0.5, 0], ["Pt", "2e", 0, 0.5, 0.5], ["Pt", "2h", 0.5, 0.5, 0.3327], ["Pt", "4i", 0, 0.5, 0.1649]], "relaxed_in": "r²SCAN", "before_relaxation": {"source": "a calculated one from the Alexandria database", "space_group": "P4/mmm", "cell": {"a": 4.012, "c": 11.997}, "sites": [["Mg", "1a", 0, 0, 0], ["Hf", "2g", 0, 0, 0.3276], ["Pt", "1c", 0.5, 0.5, 0], ["Pt", "2e", 0, 0.5, 0.5], ["Pt", "2h", 0.5, 0.5, 0.3331], ["Pt", "4i", 0, 0.5, 0.1657]]}}, "values": {"formation_energy_eV_per_atom": -1.003, "energy_above_hull_meV_per_atom": 0, "cohesive_energy_eV_per_atom": 6.47, "band_gap_eV": 0.0, "states_at_fermi_level_per_eV_per_atom": 0.54, "unenhanced_sommerfeld_coefficient_mJ_per_K2_per_mol_of_atoms": 1.26, "density_g_per_cm3": 18.76, "volume_Å3_per_atom": 15.76, "magnetic_order": "none", "formation_energy_with_spin_orbit_eV_per_atom": -0.975, "band_gap_with_spin_orbit_eV": 0.0, "states_at_fermi_level_with_spin_orbit_per_eV_per_atom": 0.56, "dimensions_of_bonding": 3, "is_polar": false, "nearest_neighbours_Å": {"Hf–Pt": 2.78, "Mg–Pt": 2.8, "Pt–Pt": 2.8}, "neighbours": {"Mg": "12 Pt (8 at 2.80 and 4 at 2.82 Å) [cuboctahedron]", "Hf": "12 Pt (4 at 2.78, 4 at 2.82 and 4 at 2.86 Å) [cuboctahedron]", "Pt1": "8 Pt at 2.80 Å and 4 Mg at 2.82 Å [cuboctahedron]", "Pt2": "8 Pt at 2.82 Å and 4 Hf at 2.86 Å [cuboctahedron]", "Pt3": "8 Pt at 2.82 Å and 4 Hf at 2.82 Å [cuboctahedron]", "Pt4": "2 Hf at 2.78 Å, 2 Mg at 2.80 Å and 8 Pt (2 at 2.80 and 6 at 2.82 Å) [cuboctahedron]"}, "shortest_distances_of_other_pairs_Å": {"Mg–Hf": 3.9, "Mg–Mg": 3.99, "Hf–Hf": 3.99}, "lowest_mixture_of_other_formulas": [{"formula": "MgHf3Pt12", "space_group": "P4/mmm", "share_of_atoms": 0.667, "formation_energy_eV_per_atom": -1.042, "structure_is_from": "Alexandria"}, {"formula": "MgHfPt6", "space_group": "P4/mmm", "share_of_atoms": 0.333, "formation_energy_eV_per_atom": -0.92, "structure_is_from": "Alexandria"}], "energy_above_that_mixture_meV_per_atom": -1}, "notes_on_the_results": {"notes": ["The relaxed crystal is itself among the listed phases, one from Alexandria.", "No lower state came from starting with parallel or opposed spins."]}, "run_times": {"relaxation_and_ground_state": ["The learned potential PET-MAD, first guess at the structure, which DFT may not use (12 atoms): 18 s on 4 vCPUs (Intel Xeon).", "Our DFT code, r²SCAN single point, 10 runs (12 atoms): from 12 s (196 k-points, light settings) to 33 s (243 k-points, spin-polarised, light settings) on 4 vCPUs (AMD EPYC), summing to 4.1 min.", "Our DFT code, r²SCAN single point, 2 runs (spin-polarised, light settings): 11 s (12 atoms, 243 k-points) and 15 s (24 atoms, 98 k-points) on 16 vCPUs (AMD EPYC).", "Our DFT code, r²SCAN relaxation (12 atoms, 196 k-points, 5 steps): 9 s on 16 vCPUs (AMD EPYC).", "Our DFT code, r²SCAN single point with band energies (12 atoms, 256 k-points, bands at 126 k-points): 12 s on 16 vCPUs (AMD EPYC).", "Our DFT code, r²SCAN single point with density of states (12 atoms, 150 k-points, 1,200-point k-mesh for the density of states): 11 s on 16 vCPUs (Intel Xeon).", "Our DFT code, r²SCAN+SOC single point with density of states (12 atoms, 150 k-points, 1,200-point k-mesh for the density of states): 39 s on 16 vCPUs (AMD EPYC).", "Together these used 44 vCPU-minutes."]}}